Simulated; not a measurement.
{"formula": "RbNpSbO6", "space_group": "Imma", "property": "Mössbauer parameters", "of": {"nucleus": "237Np"}, "method": {"name": "r²SCAN", "program": "dft", "known_error": "In our tests its isomer shifts missed 6 measured ones by 6 mm/s on average, of a range of 92."}, "notes": ["The parameters are for atoms at rest. They are calculated with harder PAW data than usual. Velocities are for the γ ray of 59.54 keV. They are calculated without the U, on the structure and in the magnetic order that r²SCAN+U gave. The coupling is eQVzz, for the ground level's tabulated quadrupole moment Q of +3886 mb (Stone, IAEA, INDC(NDS)-0833, 2021).", "The isomer shift is against NpAl₂, from the density at the nucleus by a straight line that is fitted to the measured shifts of 6 sites. So few sites, of which only one is in a metal, make the known error itself unsure. The one of Np(VI) was missed by 16 mm/s when it was left out of the fit. We haven't compared this nucleus's calculated couplings with measured ones.", "Spin–orbit coupling is left out, which can move the gradients at and beside Np and Sb. In our tests it moved some heavy elements' by next to nothing, and Bi's in Bi₂Se₃ by over half.", "The gradients are those of the magnetic state, whose order, uneven filling of the orbitals or slight distortion can give a site a gradient or an asymmetry that the structure's symmetry forbids.", "The line was fitted to shifts from −57 to +35 mm/s, so one outside that range may be further off.", "The remaining notes are on the crystal's structure and ground state.", "The ground state's moments on neptunium are the spins alone, without the orbital moments that spin–orbit coupling brings. The real moments on neptunium, and their order, may be quite different, or they may vanish.", "With spin–orbit coupling a gap in r²SCAN+U is usually too narrow, so it needn't be nearer the real one than the gap without.", "r²SCAN+U can choose the wrong magnetic order, or give one to a crystal that really has none."], "caution": "The crystal's structure or ground state is in some doubt; see the notes after the results.", "values": {"sites": {"Np": {"isomer_shift_mm_per_s": -62, "quadrupole_coupling_mm_per_s": null}}}, "structure": {"cell": {"a": 7.287, "b": 7.807, "c": 10.688}, "sites": [["Rb", "4e", 0, 0.25, 0.6001], ["Np", "4a", 0, 0, 0], ["Sb", "4c", 0.25, 0.25, 0.25], ["O", "4e", 0, 0.25, 0.3165], ["O", "4e", 0, 0.25, 0.9297], ["O", "16j", 0.1982, 0.0678, 0.1248]], "relaxed_in": "r²SCAN+U (U = 1 eV on Np)", "starting_structure": "a calculated one from the Alexandria database"}, "ground_state": {"method": "r²SCAN+U", "program": "dft", "energy_above_hull_meV_per_atom": 0, "magnetic_order": "antiferromagnetic"}, "notes_on_the_results": {"notes": ["At Np the calculation gives a quadrupole coupling eQVzz of +20.38 mm/s, from Vzz = +10.4 along a and η = 0.85, with Vzz in 10²¹ V/m².", "No quadrupole coupling is given as a value, since the f shell may be partly filled, and this calculation can't be relied on for which of its orbitals are filled.", "No hyperfine field is given, since at Np it usually comes mostly from the 5f electrons' orbital moment, which needs spin–orbit coupling.", "The remaining notes are on the crystal's structure and ground state.", "The electrons with a U may settle in several states, and this is the lowest that a search found in this cell."]}, "run_times": {"this_property": ["r²SCAN single point (18 atoms, 45 k-points, spin-polarised): 80 s on 4 vCPUs (Intel Xeon).", "r²SCAN single point (18 atoms, 5×5×5 k-mesh, spin-polarised): 17 s on 16 vCPUs (AMD EPYC).", "r²SCAN single point with electric field gradients (18 atoms, 5×5×5 k-mesh, spin-polarised, 800 eV cutoff): 41 s on 16 vCPUs (AMD EPYC).", "Together these used 21 vCPU-minutes."]}}